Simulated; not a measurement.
{"formula": "K2ZnBr4", "space_group": "P2_1", "property": "electronic permittivity and Born charges", "method": {"name": "HSE06 perturbation theory, with the ions held, on the structure from r²SCAN+rVV10", "program": "dft", "known_error": "In our tests of HSE06 on 19 crystals without moments, the electronic permittivity was typically 2% from the measured one, and at worst 35% too low."}, "notes": ["The indices and the reflectance, at normal incidence, hold well below the gap and above the vibrations, and the polarisability is by Clausius and Mossotti's relation. A single permittivity is a mean over directions, and the single index and the reflectance follow from the mean electronic permittivity. The principal indices are listed lowest first, and the birefringence is their spread.", "Tensors have x along a and y in the plane of a and b, and a Born tensor is that of the atom at its site's listed position, with a row for each direction of the field. An element's sites are numbered in the structure's order.", "The structure's stability wasn't tested in HSE06.", "The remaining notes are on the crystal's structure and ground state.", "The gap of a halide in r²SCAN+rVV10 is typically 25 to 35% too narrow, by our tests."], "caution": "Some of these results are doubtful; see the notes after them.", "values": {"electronic_permittivity": 2.76, "refractive_index": 1.66, "principal_refractive_indices": [1.658, 1.661, 1.665], "birefringence": 0.007, "reflectance_below_the_gap": 0.062, "electronic_polarisability_Å3_per_formula_unit": 19.8, "electronic_permittivity_tensor": [[2.76, 0, 0], [0, 2.77, 0], [0, 0, 2.75]], "born_charges_e": [{"site": "K1", "mean": 1.16, "tensor": [[1.24, 0, -0.07], [-0.01, 1.15, 0.01], [-0.02, 0.03, 1.08]]}, {"site": "K2", "mean": 1.25, "tensor": [[1.18, 0.02, 0.04], [-0.02, 1.2, -0.02], [-0.01, -0.02, 1.37]]}, {"site": "Zn", "mean": 1.79, "tensor": [[1.8, 0.02, -0.02], [0.02, 1.77, 0.03], [-0.01, 0.01, 1.8]]}, {"site": "Br1", "mean": -1.03, "tensor": [[-0.93, -0.13, -0.03], [-0.19, -1.3, -0.07], [-0.03, -0.04, -0.86]]}, {"site": "Br2", "mean": -1.04, "tensor": [[-1.03, -0.15, -0.07], [-0.21, -1.21, -0.07], [-0.06, -0.05, -0.87]]}, {"site": "Br3", "mean": -1.06, "tensor": [[-0.89, 0.04, -0.23], [0.04, -0.81, -0.06], [-0.25, -0.06, -1.47]]}, {"site": "Br4", "mean": -1.07, "tensor": [[-1.36, 0.01, 0.38], [0.02, -0.79, 0.05], [0.38, 0.06, -1.05]]}]}, "structure": {"cell": {"a": 7.167, "b": 7.399, "c": 8.934, "beta": 108.71}, "sites": [["K", "2a", 0.2124, 0, 0.05], ["K", "2a", 0.2704, -0.0021, 0.571], ["Zn", "2a", 0.2189, 0.5308, 0.7961], ["Br", "2a", 0.0181, 0.2634, 0.7427], ["Br", "2a", 0.0241, 0.2702, 0.2703], ["Br", "2a", 0.4006, 0.5582, 0.073], ["Br", "2a", 0.419, 0.5506, 0.6272]], "relaxed_in": "r²SCAN+rVV10", "starting_structure": "a measured one from the Crystallography Open Database"}, "ground_state": {"method": "r²SCAN+rVV10", "program": "dft", "energy_above_hull_meV_per_atom": 0, "magnetic_order": "none"}, "notes_on_the_results": {"notes": ["Those differ slightly, which adds to the error of any difference between the runs, and can by itself fail a check.", "The field's k-mesh was a little too coarse. So HSE06's response is corrected by two thirds of the change that r²SCAN shows from that mesh to a converged one, since HSE06's electronic permittivity changed by about that share in our tests. Uncorrected, the mean electronic permittivity is 2.74."]}, "run_times": {"this_property": ["HSE06 single point (14 atoms, 6 k-points): 14 s on 16 vCPUs (AMD EPYC).", "HSE06 DFPT permittivity and Born charges with their ground state (14 atoms, 6 k-points): 8.8 min on 16 vCPUs (AMD EPYC).", "r²SCAN DFPT permittivity and Born charges with their ground state (14 atoms, 6 k-points): 86 s on 4 vCPUs (AMD EPYC).", "r²SCAN DFPT permittivity and Born charges with their ground state (14 atoms, 24 k-points, further k-points of its own for the field's response): 23 s on 16 vCPUs (AMD EPYC).", "Together these used 2.6 vCPU-hours."]}}